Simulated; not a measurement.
{"formula": "SnTe2S6", "space_group": "C2/m", "property": "band gap", "method": {"name": "HSE06, without phonons or spin–orbit coupling, but for the values that name the coupling", "program": "dft", "known_error": "In our tests on 150 semiconductors to which it gave 1 to 4 eV, HSE06 missed the measured gap by 0.3 eV on average, and was up to about 1 eV too narrow in ionic ones."}, "notes": ["HSE06's band edges were sought on its k-mesh, at points where the ground state's bands lie at or near their edges, and where its own levels pointed to a narrower gap. So a place that symmetry doesn't fix is usually taken from those bands, and is only rough.", "The change that spin–orbit coupling makes to the gap is from HSE06 made self-consistent with it.", "In our tests on 16 gaps under 4 eV, HSE06 with the coupling was 0.2 eV narrower than measured on average, and it can be 1 eV narrower in an ionic crystal.", "Coordinates of k are in the reciprocal axes of the conventional cell."], "structure": {"cell": {"a": 16.111, "b": 3.753, "c": 7.366, "beta": 100.21}, "sites": [["Sn", "2a", 0, 0, 0], ["Te", "4i", 0.3361, 0, 0.6772], ["S", "4i", 0.1585, 0, 0.0524], ["S", "4i", 0.1547, 0, 0.5658], ["S", "4i", 0.4973, 0, 0.7528]], "relaxed_in": "r²SCAN+rVV10", "starting_structure": "a calculated one from the Alexandria database"}, "values": {"band_gap_eV": 1.21, "gap_type": "indirect", "valence_top_at": "near k = (0.62, 0.1, 0.34)", "conduction_bottom_at": "zone-boundary point k = (1, 0, −0.5)", "least_direct_gap_eV": 1.49, "least_direct_gap_at": "near k = (0.47, 0, 0.38)", "band_gap_with_spin_orbit_eV": 1.13, "least_direct_gap_with_spin_orbit_eV": 1.42}, "ground_state": {"method": "r²SCAN+rVV10", "program": "dft", "energy_above_hull_meV_per_atom": 63, "band_gap_eV": 0.88, "band_gap_with_spin_orbit_eV": 0.81, "magnetic_order": "none"}, "notes_on_the_results": {"notes": ["At their nearest, the two edges' k-points lie 0.28 Å⁻¹ apart."]}, "run_times": {"this_property": ["HSE06 single point with band energies, 2 runs (9 atoms): 11 s (25 k-points, bands at 3 k-points) and 22 s (80 k-points, bands at 7 k-points) on 16 vCPUs (AMD EPYC).", "HSE06+SOC single point with band energies (9 atoms, 25 k-points, bands at 3 k-points): 66 s on 16 vCPUs (AMD EPYC).", "Together these used 26 vCPU-minutes."]}}